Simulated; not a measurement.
{"fragment": "CO", "formula": "CO", "covered_by": "C*, 6 in the cell, or 5.3 a nm²", "face": "Mo(110)", "about": "Part of a network of reactions for the thermal atomic layer deposition of Mo on itself. The slab was cut from the crystal at rev-vdW-DF2's lattice (a = 3.149 Å), and is 6.7 Å thick, with its lowest 50% of atoms held. In rev-vdW-DF2's tests of this slab with Cl, CO and an adatom, a finer k-mesh than the energies' moved an energy of adsorption by up to 0.03 eV (1.5%), a wider cell (where the site was the same) by 0.02 eV (0.8%), and more held layers by 0.02 eV (0.9%), where the percentages are of those energies' mean size. ", "method": "Plane-wave PAW DFT in our DFT code. rev-vdW-DF2 made the structures and vibrations, from starts that learned potentials proposed, and r²SCAN+rVV10, optB88-vdW and RPBE are single points on those structures. optB88-vdW is close kin to rev-vdW-DF2, so their agreement shows little. RPBE has no dispersion, so it binds large fragments too weakly, to the slab and to each other. A star marks what is adsorbed. Energies are electronic, with no zero-point energy unless they say so. PET-MAD ran with D3 dispersion. The slab is Mo64, with its lowest 32 atoms held, in a cell of 1.12 nm² by 22.5 Å, with a dipole correction. Its k-mesh is 2×2 shifted for structures and 3×3 for energies, which are extrapolated from a Gaussian smearing of 0.2 eV. Each energy had a search for lower electronic states. rev-vdW-DF2's also tested for a magnet, and the other methods have spin only where it found one. In a bond or a structure the slab's atoms are marked (s) and the layer's (l), and z is from the slab's highest atom under the layer alone. Atoms count as bonded within 1.22 times the sum of their covalent radii plus 0.1 Å, and hollows of different stacking aren't told apart. Wavenumbers are with the slab held still, so by the reduced mass the stretch of a bond to one of its atoms is too low, by up to about half where that atom is much the lighter. The layer is held still too, so the stretch of a heavy atom's bond to one of its light atoms can be several times too low. The layer's copies are spectators, and whatever the equation names is added to them. Every structure has that same count, which stay whole on the slab but are arranged anew, and its energy is taken against the layer alone, as its own search arranged it, which needn't be the lowest way. What is added can squeeze the spectators into the rest of a small cell, which can cost more than on a wide face at this coverage. Only a metal atom that is added, bare or in a complex, may bond to spectators, and not if one of its ligands is their like. Any other bond to one counts as another species, and so as another step. Whether such a layer would form, or last at a process's temperature, isn't tested here.", "the_layer_alone_in_rev-vdW-DF2": {"copies_by_their_bonds": {"C to 5 Mo": 3, "C to 4 Mo": 2, "C to 3 Mo": 1}}, "known_errors": ["Against 9 binding energies of H, O and small molecules on Ru, Rh and Ir, derived from measurements, the mean absolute error was 0.33 eV (29% of the mean size) in rev-vdW-DF2, 0.49 (43%) in r²SCAN+rVV10, 0.33 (29%) in optB88-vdW and 0.29 (25%) in RPBE. In rev-vdW-DF2, all of them were too strong. RPBE's error is mostly that of NH₃ and two alkanes, which it binds too weakly or not at all. In rev-vdW-DF2, 7 differences between them of over 0.2 eV (0.61 on average) were 25% off, and 100% had the right sign. So rev-vdW-DF2 missed our pass mark (0.2 eV and 25%, with differences under 50% off and 85% right in sign). Trends between faces are barely tested. No measured case had a halogen, a precursor or a large ligand, or was on Mo or a compound.", "That check is of clean faces. Among spectators only two values were checked, water's binding among O on Ru and CO's barrier to burning among O on Rh (with 0.44 of a layer, against the measured 0.5), and the mean absolute error was 0.18 eV (20% of the mean size) in rev-vdW-DF2, 0.33 (37%) in r²SCAN+rVV10, 0.18 (21%) in optB88-vdW and 0.27 (30%) in RPBE. These are too few for a pass.", "A lower arrangement may exist. A fragment that is no step's reactant has seldom had such a start.", "Of 161 random states and tops on covered faces, a search twice as long from another seed found one lower by over 0.1 eV for 29 (18%), by 1.12 eV at most, and only a higher one for 25. It found one for 1 of the 2 that had none.", "In 14 random cases with no spin in the narrower cells, VASP's r²SCAN+rVV10 gave the saddles' heights over their two ends within 0.008 eV of this program's on average (1.0% of their mean size), and 0.04 eV at worst."], "search": "The learned potential PET-MAD relaxed 56 starts, and then 32 changes to the lowest. Some were set aside, as it left the surface (1 start). Another learned potential relaxed the lowest again. DFT relaxed 5 of the proposed structures.", "reaction": "CO(g) → CO*", "its_energy_eV": {"covered": {"rev-vdW-DF2": -2.19, "r²SCAN+rVV10": -2.32, "optB88-vdW": -2.21, "RPBE": -1.67, "range": "0.65 eV, 31% of their mean size (0.13 eV without RPBE)", "signs": "agree"}, "clean": {"rev-vdW-DF2": -1.97, "r²SCAN+rVV10": -2.17, "optB88-vdW": -1.91, "RPBE": -1.45}}, "rise_from_the_clean_face_eV": {"rev-vdW-DF2": -0.21, "r²SCAN+rVV10": -0.16, "optB88-vdW": -0.31, "RPBE": -0.22, "range": "0.15 eV, 67% of their mean size (0.15 eV without RPBE)", "signs": "agree"}, "in_rev-vdW-DF2": {"bonded": "C to 3 Mo; O to 2 Mo", "bonded_on_the_clean_face": "C to 2 Mo; O to 1 Mo", "bonds_to_the_slab_Å": {"C1–Mo(s)": [2.02, 2.18, 2.26], "O2–Mo(s)": [2.15, 2.31]}, "own_bonds_Å": {"C1–O2": 1.31}, "bader_charge_e": -1.15, "bader_charges_e": {"C1": -0.06, "O2": -1.09}, "work_function_eV": {"the_layer_alone": 5.18, "with_it": 5.09}, "wavenumbers_cm-1": "173 211 332 378 532 1203", "to_the_nearest_spectators_Å": ["O2–C(l) 3.39", "O2–C(l) 3.70", "C1–C(l) 3.71"], "structure_Å": "C1 0.00 0.00 1.50; O2 0.62 1.13 1.71; Mo(s) -0.10 -1.96 1.00; Mo(s) -1.52 -0.01 -0.18; Mo(s) 1.41 0.03 -0.17; Mo(s) 0.25 2.37 -0.02; C(l) 1.37 4.04 0.14; C(l) 4.21 1.60 0.98; C(l) -3.24 1.13 0.07"}, "notes_on_the_results": {"doubts": ["CO*, with the layer, moves an atom of the slab by about 1.44 Å, so it doesn't simply lie on the face as that was cut."]}, "run_times": ["a search for a fragment's layers with the learned potential PET-MAD (82 atoms): 2,179 s on 16 vCPUs (AMD EPYC).", "anneals by molecular dynamics, and relaxations with a learned potential, and not DFT (70 atoms): 123 s on one shared H100.", "relaxations with a learned potential, and not DFT, 2 runs (70 to 72 atoms): 2 s each on one shared H100.", "rev-vdW-DF2 relaxation of a slab in our DFT code, 10 runs (70 to 72 atoms): 46 to 242 s each on 16 vCPUs (AMD EPYC, Intel Xeon).", "rev-vdW-DF2 single point on a slab in our DFT code, with a search for lower electronic states, 3 runs (70 to 72 atoms): 41 to 437 s each on 16 vCPUs (AMD EPYC, Intel Xeon).", "a search for a fragment's poses with the learned potential PET-MAD (66 atoms): 71 s on 16 vCPUs (AMD EPYC).", "a search for a fragment's poses among spectators with the learned potential PET-MAD (72 atoms): 197 s on 16 vCPUs (AMD EPYC).", "r²SCAN+rVV10 single point on a slab in our DFT code, with a search for lower electronic states, 2 runs (70 to 72 atoms): 120 to 121 s each on 16 vCPUs (AMD EPYC).", "optB88-vdW single point on a slab in our DFT code, with a search for lower electronic states, 2 runs (70 to 72 atoms): 43 to 93 s each on 16 vCPUs (AMD EPYC, Intel Xeon).", "RPBE single point on a slab in our DFT code, with a search for lower electronic states, 2 runs (70 to 72 atoms): 31 to 82 s each on 16 vCPUs (AMD EPYC, Intel Xeon).", "rev-vdW-DF2 force constants of an adsorbate by finite differences in our DFT code (72 atoms): 257 s on 16 vCPUs (AMD EPYC)."]}